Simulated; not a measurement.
{"formula": "C4H12Cl3CuN2", "space_group": "C2/c", "property": "orbital make-up of the electronic states", "method": {"name": "r²SCAN+rVV10, with Löwdin's projections of the states", "program": "our DFT code", "known_error": "In our tests on 61 crystals, our DFT code and VASP agreed within 0.05 eV on a centre and 1 point on a share nine times in ten, but another choice of orbitals often changes a share by 10 to 60% of itself, and typically moves a centre by 0.1 eV, or by 0.3 for an early metal's d and 0.7 for a metal's p."}, "notes": ["Our DFT code projects the states on free atoms' orbitals, made orthogonal by Löwdin's method, and our own script averages over energy, so counts and shares are approximate.", "A shell's centre is the mean energy of the middle 80% of its filled states, over all its element's atoms, and its marks are the means around their 10% and 90% points. Its count includes its share of the bonds, so a formally empty shell has one too.", "Energies are from the valence-band top, and states are counted down to −12 eV. A shell may have gaps between its marks, so its centre is a mean and needn't be a level. Weight in a distant band can pull a mark far out, and the centre too.", "The shares of the highest filled and the lowest empty state are means over any states that are degenerate with them. Those within 0.3 eV can differ, since a flatter band nearby can outweigh that state.", "The remaining notes are on the crystal's structure and ground state.", "r²SCAN binds monovalent Cu in halides too weakly against divalent Cu and the metal, by 0.3 to 0.5 eV for each Cu atom in our tests against measurement. So it makes the real CuCl, CuBr and CuI unstable, and halides with less Cu too stable.", "r²SCAN+rVV10 puts Cu's and Ag's filled d levels too high, so such a compound's gap is typically 0.6 to 1.1 eV too narrow, and can close."], "caution": "Some of these results are doubtful; see the notes after them.", "structure": {"cell": {"a": 10.824, "b": 6.694, "c": 12.05, "beta": 95.72}, "sites": [["N", "8f", 0.1934, 0.193, 0.3922], ["H", "8f", 0.0735, 0.1991, 0.518], ["H", "8f", 0.1174, 0.0442, 0.9767], ["H", "8f", 0.1211, 0.1963, 0.3298], ["H", "8f", 0.1686, 0.4936, 0.4325], ["H", "8f", 0.2196, 0.0506, 0.6643], ["H", "8f", 0.2609, 0.098, 0.3656], ["Cu", "4e", 0, 0.5642, 0.25], ["C", "8f", 0.1503, 0.1068, 0.4957], ["C", "8f", 0.2449, 0.3979, 0.412], ["Cl", "4e", 0, 0.8878, 0.25], ["Cl", "8f", 0.1056, 0.3666, 0.1405]], "relaxed_in": "r²SCAN+rVV10", "starting_structure": "a measured one from the Crystallography Open Database"}, "values": {"filled_shells": {"N 2p": {"electrons_per_atom": 3.0, "centre_eV": -8.97, "lower_mark_eV": -10.8, "upper_mark_eV": -5.3}, "H 1s": {"electrons_per_atom": 0.5, "centre_eV": -7.26, "lower_mark_eV": -10.5, "upper_mark_eV": -5.5}, "Cu 3d": {"electrons_per_atom": 9.8, "centre_eV": -0.75, "lower_mark_eV": -2.9, "upper_mark_eV": -0.1}, "C 2p": {"electrons_per_atom": 2.7, "centre_eV": -7.07, "lower_mark_eV": -9.8, "upper_mark_eV": -5.4}, "Cl 3p": {"electrons_per_atom": 5.7, "centre_eV": -3.43, "lower_mark_eV": -4.6, "upper_mark_eV": -2.0}}, "shares_within_0.3_eV_of_the_valence_band_top_percent": {"Cu 3d": 76, "Cl 3p": 21, "the rest": 2}, "shares_within_0.3_eV_of_the_conduction_band_bottom_percent": {"H 1s": 26, "Cl 3p": 7, "C 2p": 6, "Cu 3d": 2, "N 2p": 1, "the rest": 58}, "shares_of_the_highest_filled_state_percent": {"Cu 3d": 75, "Cl 3p": 23, "the rest": 2}, "shares_of_the_lowest_empty_state_percent": {"H 1s": 27, "C 2p": 6, "Cl 3p": 5, "Cu 3d": 2, "N 2p": 1, "the rest": 58}}, "ground_state": {"method": "r²SCAN+rVV10", "program": "our DFT code", "energy_above_hull_meV_per_atom": 105, "magnetic_order": "none"}, "notes_on_the_results": {"notes": ["What a shell has below the lowest energy that is counted, as in the 2s bands of N, O and F, is left out, so its count can be short. That limit may run through a band here, so the marks and centres of N 2p and H 1s may depend on it.", "The rest of the states lies in shells that aren't named, such as most elements' outer s, or in no orbital, as between the atoms. At the conduction-band bottom it is so large that the named shells are a poor description. Most metals' empty p shells aren't projected on, so their neighbours' counts and shares take in part of that weight."]}, "run_times": {"this_property": ["Our DFT code, r²SCAN+rVV10 single point with density of states (44 atoms, 75 k-points, 500-point k-mesh for the density of states): 55 s on 16 vCPUs (AMD EPYC)."]}}